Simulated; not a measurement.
{"title": "Infrared bands before and after a step. Ge₂H₆(g) → GeH₃* + GeH₃*, at two neighbouring top atoms (bare Si and bare Si) on otherwise H-covered Si(111)", "sort": "dissociative adsorption", "process": "epitaxy on Si from the vapour, or its doping, pretreatment or contamination", "equation": "Ge₂H₆(g) → GeH₃* + GeH₃*", "surface": "H-covered Si(111): unreconstructed. Each dangling bond bears H, except at the reacting site. The site is two neighbouring top atoms (Si and Si), which are bare. What it costs to uncover a site isn't counted. In the equation, * marks a group on the surface.", "molecules": ["digermane"], "series": [{"series": "dissociative adsorption, as the face changes (reaction: Ge₂H₆(g) → GeH₃* + GeH₃*; crystal: Si; cover of the other sites: H)", "what_changes": "the face", "here": "(111), at two neighbouring top atoms (bare Si and bare Si)"}, {"series": "dissociative adsorption, as the reaction changes (crystal: Si; face: (111); cover of the other sites: H; at two neighbouring top atoms (bare Si and bare Si))", "what_changes": "the reaction", "here": "Ge₂H₆(g) → GeH₃* + GeH₃*"}], "method": {"structures": "The slab has 8 atomic layers, and was built at the bulk's r²SCAN+rVV10 lattice constants. Its lowest two layers are held, as is the underside's ending of H. The top's reconstruction and cover were chosen, and weren't tested against others. A learned potential (or in a few steps a rule) proposed the step's product, and r²SCAN+rVV10 in our DFT code relaxed it and the surface before the step. Lower forms may exist. The periodic cell is 11.53 by 11.53 Å at 120°, with about 10 Å of vacuum along z. For this record each method relaxed all but the 27 held atoms again, in that same cell, by our quasi-Newton optimiser on VASP's forces, to 0.015 eV/Å unless a doubt says otherwise.", "dft": "Plane-wave PAW DFT in VASP 6.6.1, with a cutoff of 520 eV, a 2×2 mesh of k-points shifted from Γ by 0.5 and 0.5 of a step, Gaussian smearing of 0.02 eV, a dipole correction, and no spin unless a note says so. A value is r²SCAN+rVV10's unless it names another method.", "vibrations": "Each method's force constants are from central differences of its forces, at ±0.03 Å, or ±0.015 Å for an H on C, N, O, F or another H. Only the atoms whose positions are listed move: the added and the reacting groups, some other groups whose bond to H the step stretches, shortens or turns, and some of the atoms that hold them. The others are held in place, and atoms that a translation of the slab relates share their constants.", "bands": "A band gathers nearby modes with one assignment, and gives their summed intensity and their mean wavenumber, weighted by the intensities of r²SCAN+rVV10's modes. Another method's modes, and those with every moving H replaced by D, are matched by overlap, and left out where that is poor. Modes under 300 cm⁻¹ aren't given, nor the slab's own, nor most that are dark because like groups move out of phase. A band's coupling is the kinetic energy that the held neighbours would have as free masses, as a share of its own. It's stated from 4%, where the band is less sure, and the band is left out from 8%, or from 30% for a ligand's own motion. Some that are given still lie among the slab's own phonons, and would mix with them.", "assignments": "Our code makes the assignments, by each bond's share of the potential energy and the bends' kinetic energies. Shares are rough for bends, and for bonds in a ring or a bridge, so a name with a share under half is unsure too. “On” lists a group's bonded neighbours, and a dash says nothing of a bond's order. Symmetric and antisymmetric compare a bridge's bonds to like atoms, and otherwise the like bonds of the atom that is named first. A force constant is the Cartesian one between the bond's two atoms, along the bond, and not a valence one.", "intensities": "An intensity is the usual double-harmonic one, per mole of cells, for only the named directions of the field. The normal one is from the slope of the whole cell's dipole, so it includes the slab's screening, and is that for a field in the vacuum. That slope is found from the forces in fields of ±0.1 V/Å. The in-plane one sums both directions, from PBEsol's Born charges by perturbation theory, with no dipole correction. These are rough on so few k-points, and what their sum misses zero by is taken off the slab's own heavy atoms. ", "anharmonicity": "“With anharmonicity” is an estimate for stretches of H, which takes each bond as a Morse oscillator whose exponent is from DFT's forces at ±0.06 Å, with one exponent for all of a carbon's H. It's rough for hydrogen-bonded groups."}, "known_errors": ["Against 31 measured bands of groups on semiconductors, r²SCAN+rVV10's wavenumbers (with anharmonicity for stretches of H, and otherwise harmonic) are a median 0.6% off, or 12 cm⁻¹, with 12 too high. 30 are within 6%, and the worst is 7% off. Of 23 differences of 20 cm⁻¹ or more between like bands, 23 have the right sign, and their median error is 30%. That passed our marks, which were a median of 2.5%, nine in ten within 6%, four signs in five, and differences to 50%.", "Intensities weren't checked on surfaces. In 21 measured bands of 8 small gases, r²SCAN+rVV10's are a median 18% off, and lie between 0.7 and 1.6 times the measured ones, which are themselves unsure by 10 to 20%.", "On 10 structures, letting one more shell of atoms move moved the bands above 1200 cm⁻¹ by a median of under 0.1% (at most 0.9%), and moved or split the lower ones by a median 0.7% (at most 7.4%). The former's intensities of over 10 km/mol changed by a median of under 1% (at most 87%).", "On 10 structures, a cutoff of 800 eV with finer grids (or on a metal a finer k-mesh and semicore shells) moved the bands above 1200 cm⁻¹ by a median 0.4% (at most 0.9%), and moved or split the lower ones by a median 0.2% (at most 2.1%). The former's intensities of over 10 km/mol changed by a median 3% (at most 25%).", "Wavenumbers are unscaled, and are for this one structure at rest, with its periodic images moving in phase. Overtones, Fermi resonances, line widths, temperature, other conformers and sites, and coupling to groups that are held are all left out."], "after_the_step": {"moving_atoms": "Ge₂Si₂H₆", "modes_given": "16 of 30", "bands": [{"assignment": "antisymmetric Ge–H stretch of GeH₃ on Si", "at": "Ge89 Ge90", "modes": 4, "harmonic_per_cm": {"r²SCAN+rVV10": 2141, "rev-vdW-DF2": 2066, "PBEsol": 2084}, "range_per_cm": [2138, 2148], "with_anharmonicity_per_cm": 2064, "harmonic_with_D_per_cm": 1526, "normal_intensity_km_per_mol": {"r²SCAN+rVV10": 1.6, "rev-vdW-DF2": 1.6, "PBEsol": 1.2}, "in_plane_intensity_km_per_mol": {"PBEsol": 660}, "bond_Å": {"r²SCAN+rVV10": 1.53, "rev-vdW-DF2": 1.542, "PBEsol": 1.537}, "force_constant_eV_per_Å2": 15.6}, {"assignment": "symmetric Ge–H stretch of GeH₃ on Si", "at": "Ge89 Ge90", "modes": 2, "harmonic_per_cm": {"r²SCAN+rVV10": 2124, "rev-vdW-DF2": 2043, "PBEsol": 2061}, "with_anharmonicity_per_cm": 2047, "harmonic_with_D_per_cm": 1505, "normal_intensity_km_per_mol": {"r²SCAN+rVV10": 53, "rev-vdW-DF2": 50, "PBEsol": 45}, "in_plane_intensity_km_per_mol": {"PBEsol": 1.0}, "bond_Å": {"r²SCAN+rVV10": 1.53, "rev-vdW-DF2": 1.542, "PBEsol": 1.537}, "force_constant_eV_per_Å2": 15.6}, {"assignment": "antisymmetric deformation of GeH₃ on Si", "at": "Ge89 Ge90", "modes": 4, "harmonic_per_cm": {"r²SCAN+rVV10": 876, "rev-vdW-DF2": 847, "PBEsol": 838}, "range_per_cm": [872, 883], "harmonic_with_D_per_cm": 623, "normal_intensity_km_per_mol": {"r²SCAN+rVV10": 0.3, "rev-vdW-DF2": 0.2, "PBEsol": 0.3}, "in_plane_intensity_km_per_mol": {"PBEsol": 240}}, {"assignment": "umbrella of GeH₃ on Si", "at": "Ge89 Ge90", "modes": 2, "harmonic_per_cm": {"r²SCAN+rVV10": 781, "rev-vdW-DF2": 758, "PBEsol": 742}, "range_per_cm": [761, 782], "harmonic_with_D_per_cm": 561, "normal_intensity_km_per_mol": {"r²SCAN+rVV10": 130, "rev-vdW-DF2": 130, "PBEsol": 110}, "in_plane_intensity_km_per_mol": {"PBEsol": 1.0}}, {"assignment": "rock of GeH₃ on Si", "at": "Ge89 Ge90", "share_percent": 76, "mixed_with": "motion of the slab's own bonds (23%)", "coupling_percent": 5, "modes": 4, "harmonic_per_cm": {"r²SCAN+rVV10": 472, "rev-vdW-DF2": 460, "PBEsol": 452}, "range_per_cm": [466, 481], "normal_intensity_km_per_mol": {"r²SCAN+rVV10": 0.0, "rev-vdW-DF2": 0.0, "PBEsol": 0.0}, "in_plane_intensity_km_per_mol": {"PBEsol": 15}}], "agreement": "rev-vdW-DF2's wavenumbers lie a mean 3.2% below r²SCAN+rVV10's, and it agrees on the order of 1 of 1 pair of bands 20 to 200 cm⁻¹ apart. PBEsol's wavenumbers lie a mean 3.8% below r²SCAN+rVV10's, and it agrees on the order of 1 of 1 pair of bands 20 to 200 cm⁻¹ apart.", "positions_Å": "Si1 0.00 2.21 16.42; Si5 1.93 5.56 16.42; Ge89 -0.06 2.09 18.79; Ge90 1.98 5.68 18.79; H91 2.71 4.48 19.39; H92 0.57 5.73 19.37; H93 2.72 6.95 19.23; H94 -0.59 3.39 19.40; H95 -0.98 0.95 19.23; H96 1.34 1.82 19.35"}, "difference_spectrum": {"about": "r²SCAN+rVV10's harmonic spectrum of the moving groups alone, after the step less before, for a field along the normal, with Gaussian lines 20 cm⁻¹ wide at half height. These are its largest peaks above 950 cm⁻¹ that come from the bands given, each as the km/mol of one line of the same height. A band that only shifts makes a loss beside a gain, though one of the two can be too low or too weak to be listed. Gases aren't included. Nor are any groups that were held, whose intensities can change by as much or more, as an adsorbate screens or turns them.", "peaks": [{"per_cm": 2124, "gain": 53, "mostly": "symmetric Ge–H stretch of GeH₃ on Si"}]}, "notes": ["No bands were calculated before the step, where the reacting site has only bare atoms."], "run_times": ["r²SCAN+rVV10 relaxation in VASP, after a rough warm-up in PBEsol (96 atoms): 1,211 s on 32 vCPUs (AMD EPYC).", "r²SCAN+rVV10 force constants and dipole derivatives by finite differences in VASP, after a rough warm-up in PBEsol, 3 runs (96 atoms): 3,503 to 7,209 s each on 32 vCPUs (AMD EPYC).", "r²SCAN+rVV10 forces in two fields along the normal in VASP, after a rough warm-up in PBEsol (96 atoms): 979 s on 32 vCPUs (AMD EPYC).", "rev-vdW-DF2 relaxation in VASP, after a rough warm-up in PBEsol (96 atoms): 760 s on 16 vCPUs (AMD EPYC).", "rev-vdW-DF2 force constants and dipole derivatives by finite differences in VASP, after a rough warm-up in PBEsol, 2 runs (96 atoms): 5,733 to 8,748 s each on 16 vCPUs (AMD EPYC).", "rev-vdW-DF2 forces in two fields along the normal in VASP, after a rough warm-up in PBEsol (96 atoms): 790 s on 16 vCPUs (AMD EPYC).", "PBEsol relaxation in VASP, after a rough warm-up in PBEsol (96 atoms): 501 s on 16 vCPUs (AMD EPYC).", "PBEsol force constants and dipole derivatives by finite differences in VASP, after a rough warm-up in PBEsol, 2 runs (96 atoms): 4,031 to 4,484 s each on 16 vCPUs (AMD EPYC).", "PBEsol Born charges by perturbation theory in VASP, after a rough warm-up in PBEsol (96 atoms): 3,770 s on 16 vCPUs (AMD EPYC).", "PBEsol forces in two fields along the normal in VASP, after a rough warm-up in PBEsol (96 atoms): 523 s on 16 vCPUs (AMD EPYC)."]}